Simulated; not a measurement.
{"material": "amorphous TeO₂", "defect": "interstitial Cl", "method": "These results are calculated by density functional theory, in the hybrid HSE06 unless a key names another functional. The film is modelled by 6 periodic cells, with no surface, which were chosen from 8 for a low energy and a wide gap. First the learned potential PET-MAD-S 1.6 quenched them from the melt at about 50 K/ps, with springs to keep hot anions from pairing. r²SCAN then aged each by keeping whichever of over 100 local disturbances lowered it, and r²SCAN+rVV10 relaxed it to zero stress. Plain r²SCAN then relaxed its atoms once more. Each site is a random hollow of a cell. The film only relaxes about the defect, and isn't melted or annealed with it, so an impurity that was there during growth may be bonded otherwise. The search can move the defect by a bond or more, and to another place at each charge. Our plane-wave PAW DFT code relaxed each charge at fixed volume and spin, first in r²SCAN (500 eV) from distorted starts and from the neighbouring charges' structures, and then in HSE06 (450 eV) from the best of those, at Γ. Spin–orbit coupling and zero-point motion are left out. Charged cells have Kumagai and Oba's correction, and vertical levels that of Gake et al., both in our own code, with the film's dielectric constants from perturbation theory in r²SCAN, at Γ in one to three of its cells.", "known_error": "In our tests, mostly on vacancies, H and main-group guests in oxides and nitrides, a site's thermodynamic level in HSE06 moved by 0.05 eV in VASP at the same structures (root mean square), by 0.2 in a cell four times as large, and by 0.2 with 60% more starts, which moved a mean of six sites by 0.1. Most hardly moved, and a few by 1 eV or more. Those starts moved HSE06's vertical levels by 0.4 eV, and formation energies in both HSE06 and r²SCAN by 0.2, apart from two sites in Si₃N₄. Where we compared them, HSE06's gaps of such cells lay from about 1.5 eV under measured ones (SiO₂ and AlN) to about 1 over (Nb₂O₅), so whether a level near an edge is in a real film's gap isn't settled.", "check_against_measurements": "In HSE06, eleven vertical levels in amorphous oxides were 0.9 eV from measured absorption, photoemission and detrapping energies (root mean square), which misses our bar of 0.6, though an absorption also has the attraction that these leave out. The error in a change was 1.2 eV, against 2.1 for predicting none. HSE06's thermodynamic levels in two silicate glasses failed against redox potentials in melts: under 80% of pairs were in order, and changes were worse than predicting none. A melt compensates each charge and these cells don't, and the errors follow the defect's charge, by about 1 eV for each unit.", "definitions": "A level is the Fermi level at which two relaxed charges are equal in energy, whatever barrier lies between them. A vertical level keeps the atoms of its first charge, and has no attraction between electron and hole. Each method's edges are its own highest filled and lowest empty levels of the same cell with nothing added. They can be tail states, and they and the film's own traps can lie on the miscoordinated atoms that a fast quench leaves. U is the level at which a charge gains an electron less that at which it loses one. It is given only at sites where every carrier is on or beside the defect, so its mean needn't be the difference of the mean levels. A carrier counts as spread if under about half of it lies in a sphere of 15 atoms' volume. So small a cell can't hold a shallow, hydrogen-like state. A state with no unpaired electron is spin-restricted. Each method has its own state of each charge, which is the lowest that it found, except that one with a spread carrier has to be 0.7 eV lower to count, and one with a carrier trapped elsewhere 0.5 eV. Charges that weren't tried can be lower, as the film itself can trap further carriers. A bond is any contact within 0.45 Å of the covalent radii's sum that no third atom bridges at over 80°. Formation energies have the Fermi level at the method's own valence edge, and exchange atoms with Cl₂ molecules. They leave out what the glass itself gained, where undoing the defect shows a gain. An atom's spin or share is that in its Voronoi cell.", "charges_tried": ["+1", "0", "−1"], "site": "6 of 6", "place_angstrom": [8.25, 2.31, 6.99], "the_host_cells_atoms_by_number_of_bonds_in_r2scan": {"O": {"1": 6, "2": 59, "3": 3}, "Te": {"3": 7, "4": 23, "5": 4}}, "structure_before_relaxing_made_from_the_r2scan_host": {"lattice_angstrom": [[11.893, 0.335, 0.009], [0.335, 11.0, 0.235], [0.012, 0.231, 12.333]], "positions_angstrom": {"O1": [7.55, 8.55, 1.08], "O2": [6.77, 0.76, 7.57], "O3": [0.49, 6.57, 5.17], "O4": [11.77, 10.83, 11.58], "O5": [7.14, 11.31, 1.65], "O6": [11.79, 1.25, 8.59], "O7": [9.92, 4.62, 5.18], "O8": [5.36, 3.52, 10.26], "O9": [9.12, 1.61, 8.93], "O10": [6.45, 7.18, 3.12], "O11": [2.31, 1.28, 10.06], "O12": [8.0, 2.45, 2.32], "O13": [5.99, 5.73, 5.47], "O14": [1.18, 7.8, 7.3], "O15": [2.62, 2.95, 5.1], "O16": [5.87, 5.89, 0.74], "O17": [2.37, 4.57, 7.22], "O18": [4.67, 8.47, 11.64], "O19": [0.33, 5.23, 8.66], "O20": [9.49, 1.94, 4.45], "O21": [5.15, 10.5, 9.87], "O22": [4.75, 3.03, 7.01], "O23": [12.02, 5.08, 3.08], "O24": [9.6, 10.71, 3.03], "O25": [7.17, 8.66, 9.95], "O26": [8.67, 8.79, 7.75], "O27": [10.53, 3.58, 7.85], "O28": [7.69, 4.19, 4.2], "O29": [2.49, 6.7, 11.8], "O30": [4.27, 6.38, 3.49], "O31": [3.87, 4.59, 1.78], "O32": [3.88, 9.08, 4.12], "O33": [2.95, 2.08, 1.41], "O34": [7.34, 9.42, 3.81], "O35": [8.97, 10.5, 5.77], "O36": [11.97, 7.04, 1.03], "O37": [1.68, 7.37, 3.15], "O38": [3.4, 7.02, 5.8], "O39": [10.39, 8.61, 10.47], "O40": [5.71, 2.93, 1.18], "O41": [11.02, 10.19, 7.47], "O42": [11.5, 9.58, 4.54], "O43": [5.98, 11.1, 5.32], "O44": [7.02, 6.63, 7.92], "O45": [2.05, 9.34, 12.25], "O46": [8.48, 6.97, 4.86], "O47": [4.93, 9.66, 1.68], "O48": [6.75, 1.27, 10.22], "O49": [10.68, 5.1, 12.23], "O50": [0.17, 1.71, 5.9], "O51": [1.97, 10.31, 7.0], "O52": [6.76, 5.85, 10.38], "O53": [2.38, 4.11, 10.01], "O54": [2.14, 0.41, 4.41], "O55": [8.4, 6.03, 1.86], "O56": [5.5, 9.28, 7.5], "O57": [9.94, 6.26, 7.27], "O58": [1.45, 4.14, 0.64], "O59": [4.45, 5.66, 8.64], "O60": [4.56, 1.49, 11.74], "O61": [11.83, 10.4, 1.81], "O62": [11.96, 3.03, 10.88], "O63": [12.06, 2.37, 2.12], "O64": [8.02, 4.12, -0.04], "O65": [9.77, 2.14, 0.13], "O66": [2.4, 10.34, 2.27], "O67": [8.94, 10.88, 11.44], "O68": [3.01, 8.86, 9.11], "Te69": [5.48, 11.16, 7.09], "Te70": [7.69, 6.2, 12.4], "Te71": [3.32, 7.79, 0.53], "Te72": [5.19, 7.44, 4.88], "Te73": [11.39, 11.17, 3.56], "Te74": [8.03, 11.14, 4.19], "Te75": [7.47, 2.13, 0.58], "Te76": [11.85, 6.94, 3.16], "Te77": [4.01, 3.16, 0.29], "Te78": [0.59, 5.75, 12.0], "Te79": [1.16, 2.48, 9.3], "Te80": [8.04, 5.36, 5.77], "Te81": [1.28, 10.76, 0.58], "Te82": [9.39, 3.54, 3.5], "Te83": [11.35, 5.13, 6.92], "Te84": [6.1, 4.81, 8.95], "Te85": [4.83, 1.62, 9.88], "Te86": [1.46, 3.27, 2.43], "Te87": [3.81, 4.18, 5.95], "Te88": [10.31, 9.65, 11.97], "Te89": [1.27, 9.33, 8.45], "Te90": [10.04, 9.01, 6.4], "Te91": [10.11, 3.62, 11.16], "Te92": [8.23, 7.83, 2.92], "Te93": [1.81, 8.01, 5.26], "Te94": [4.98, 8.68, 9.41], "Te95": [2.32, 5.6, 8.85], "Te96": [10.45, 1.68, 7.33], "Te97": [3.95, 10.72, 3.24], "Te98": [8.3, 7.42, 9.07], "Te99": [8.28, 11.15, 9.47], "Te100": [6.38, 9.96, 0.51], "Te101": [1.98, 1.24, 6.09], "Te102": [5.51, 5.2, 2.56], "Cl103": [8.25, 2.31, 6.99]}}, "gap_in_hse06_ev": 3.91, "gap_in_r2scan_ev": 3.09, "levels": [{"charges": "+1/0", "above_valence_edge_in_hse06_ev": 2.39, "below_conduction_edge_in_hse06_ev": 1.52, "above_valence_edge_in_r2scan_ev": 1.74, "notes_on_hse06": ["Here a carrier lies mainly on the film's atoms beyond the defect's first neighbours at charge +1, in a trap that the film has anyway or that the defect made."]}, {"charges": "0/−1", "above_valence_edge_in_hse06_ev": 0.27, "below_conduction_edge_in_hse06_ev": 3.64, "above_valence_edge_in_r2scan_ev": -0.03}, {"charges": "+1/−1", "above_valence_edge_in_hse06_ev": 1.33, "below_conduction_edge_in_hse06_ev": 2.58, "above_valence_edge_in_r2scan_ev": 0.85, "notes_on_hse06": ["Here a carrier lies mainly on the film's atoms beyond the defect's first neighbours at charge +1, in a trap that the film has anyway or that the defect made."]}], "vertical_levels": [{"from_charge": "0", "to_charge": "+1", "above_valence_edge_in_hse06_ev": 0.23, "below_conduction_edge_in_hse06_ev": 3.68}, {"from_charge": "0", "to_charge": "−1", "above_valence_edge_in_hse06_ev": 2.11, "below_conduction_edge_in_hse06_ev": 1.8}], "states_in_hse06": [{"charge": "+1", "unpaired_electrons": 0, "carriers": "some trapped elsewhere in the film", "lowest_of_the_charges_tried_at_fermi_levels": "below 1.33 eV", "formation_energy_in_hse06_ev": -1.6, "formation_energy_in_r2scan_ev": -1.44, "correction_included_in_hse06_ev": 0.09, "bonds_of_the_added_Cl": "Te at 2.61 Å", "trapped_pairs": [{"what": "two holes, on a Te that five or six short bonds show to be hexavalent", "mainly_on": [{"atom": "Te94", "from_the_added_atom_angstrom": 7.2, "bonds": "O at 1.86, O at 1.89, O at 1.96, O at 1.98, O at 1.98, O at 1.98 Å"}]}], "unpaired_electrons_tried_in_either_method": [0, 2], "starts": {"HSE06": 1, "r²SCAN": 29}, "largest_force_ev_per_angstrom": 0.019, "relaxed_positions_of_atoms_that_moved_over_0.15_angstrom": {"O4": [11.65, 10.63, 11.62], "O5": [6.99, 11.41, 1.75], "O6": [11.98, 1.25, 8.47], "O8": [5.07, 3.83, 10.04], "O9": [9.27, 1.39, 9.01], "O11": [2.58, 1.72, 10.01], "O14": [1.25, 7.7, 7.61], "O15": [2.0, 3.2, 5.53], "O17": [2.52, 5.09, 7.5], "O18": [4.7, 8.42, 11.46], "O19": [0.04, 5.38, 8.67], "O21": [5.38, 10.48, 9.78], "O22": [4.21, 2.93, 7.29], "O25": [6.93, 8.32, 9.95], "O26": [8.79, 8.85, 7.87], "O28": [7.76, 4.31, 4.11], "O32": [3.67, 9.1, 4.04], "O38": [3.38, 7.01, 5.59], "O39": [9.96, 8.57, 10.64], "O40": [5.71, 3.05, 1.06], "O41": [11.21, 10.09, 7.46], "O43": [6.07, 10.71, 5.51], "O44": [7.14, 6.68, 7.8], "O48": [6.83, 1.68, 10.09], "O50": [0.07, 1.39, 5.81], "O51": [2.15, 10.16, 6.96], "O52": [7.19, 5.49, 10.09], "O53": [2.02, 4.39, 10.12], "O54": [2.18, 0.61, 4.32], "O55": [8.55, 6.13, 1.78], "O56": [5.51, 9.01, 7.66], "O57": [9.77, 6.16, 7.23], "O59": [4.74, 6.73, 9.25], "O60": [4.7, 1.67, 11.62], "O67": [8.78, 10.94, 11.63], "O68": [3.18, 8.86, 9.25], "Te69": [5.51, 10.93, 7.24], "Te72": [5.21, 7.37, 4.74], "Te74": [7.94, 11.09, 4.35], "Te79": [1.27, 2.78, 9.31], "Te81": [1.13, 10.72, 0.57], "Te83": [11.21, 5.06, 6.81], "Te84": [5.93, 5.27, 8.78], "Te85": [4.84, 1.95, 9.75], "Te87": [3.59, 4.12, 6.05], "Te88": [10.09, 9.65, 12.11], "Te93": [1.89, 8.03, 5.02], "Te95": [1.81, 6.01, 8.94], "Te96": [10.54, 1.55, 7.35], "Te99": [8.15, 11.25, 9.59], "Te102": [5.47, 5.05, 2.49], "Cl103": [4.83, 2.74, 4.22]}}, {"charge": "0", "unpaired_electrons": 1, "carriers": "on or beside the defect", "formation_energy_in_hse06_ev": 0.79, "formation_energy_in_r2scan_ev": 0.31, "bonds_of_the_added_Cl": "Te at 2.50 Å", "atoms_with_most_spin": [{"atom": "Cl103", "spin": 0.24}, {"atom": "Te80", "spin": 0.23, "from_the_added_atom_angstrom": 2.5, "bonds": "O at 1.92, O at 1.94, O at 2.02, O at 2.06, O at 2.45, Cl at 2.50 Å"}, {"atom": "O13", "spin": 0.11, "from_the_added_atom_angstrom": 3.1, "bonds": "Te at 1.99, Te at 2.02 Å"}, {"atom": "O57", "spin": 0.11, "from_the_added_atom_angstrom": 3.8, "bonds": "Te at 1.85, Te at 2.45 Å"}], "other_minima": [{"uncorrected_energy_over_this_in_hse06_ev": -0.48, "unpaired_electrons": 1, "carriers": "some trapped elsewhere in the film"}], "unpaired_electrons_tried_in_either_method": [1], "starts": {"HSE06": 2, "r²SCAN": 28}, "largest_force_ev_per_angstrom": 0.022, "relaxed_positions_of_atoms_that_moved_over_0.15_angstrom": {"O2": [6.81, 0.59, 7.52], "O8": [5.01, 3.47, 10.27], "O9": [9.15, 1.43, 8.87], "O13": [6.13, 5.82, 5.41], "O14": [1.38, 7.76, 7.38], "O15": [2.77, 3.07, 5.27], "O16": [5.7, 5.9, 0.82], "O19": [0.2, 5.37, 8.63], "O21": [5.51, 10.33, 9.76], "O22": [4.36, 2.69, 7.49], "O25": [7.26, 8.41, 9.94], "O28": [7.82, 4.39, 4.0], "O31": [3.83, 4.46, 1.9], "O39": [10.22, 8.66, 10.47], "O44": [7.22, 6.36, 8.12], "O46": [8.66, 6.99, 4.64], "O48": [6.72, 1.46, 10.09], "O52": [6.06, 5.89, 10.62], "O53": [2.15, 4.21, 10.05], "O54": [2.17, 0.58, 4.34], "O55": [8.3, 6.1, 1.66], "O56": [5.64, 9.05, 7.46], "O57": [9.84, 6.15, 7.2], "O59": [4.56, 5.37, 8.27], "O64": [7.87, 4.19, -0.23], "O68": [3.19, 9.01, 9.12], "Te69": [5.51, 10.93, 7.13], "Te70": [7.42, 6.24, 12.25], "Te80": [8.11, 5.43, 5.62], "Te83": [11.27, 5.02, 6.84], "Te84": [6.11, 4.77, 9.15], "Te87": [3.95, 4.13, 6.44], "Te89": [1.47, 9.36, 8.43], "Te92": [8.21, 7.81, 2.76], "Te94": [5.15, 8.54, 9.41], "Te95": [2.07, 5.67, 8.87], "Te98": [8.54, 7.37, 9.04], "Te101": [2.06, 1.36, 6.05], "Cl103": [7.42, 3.27, 6.67]}}, {"charge": "−1", "unpaired_electrons": 0, "lowest_of_the_charges_tried_at_fermi_levels": "above 1.33 eV", "formation_energy_in_hse06_ev": 1.06, "formation_energy_in_r2scan_ev": 0.27, "correction_included_in_hse06_ev": -0.05, "bonds_of_the_added_Cl": "Te at 2.63 Å", "unpaired_electrons_tried_in_either_method": [0], "starts": {"HSE06": 1, "r²SCAN": 18}, "largest_force_ev_per_angstrom": 0.011, "relaxed_positions_of_atoms_that_moved_over_0.15_angstrom": {"O15": [2.12, 3.11, 5.36], "O17": [2.26, 4.86, 7.26], "O19": [0.2, 5.26, 8.74], "O22": [4.36, 3.1, 7.24], "O39": [10.43, 8.47, 10.62], "O40": [5.74, 2.98, 1.02], "O43": [6.11, 10.85, 5.36], "O50": [0.07, 1.49, 5.89], "O52": [6.81, 5.77, 10.26], "O59": [4.32, 5.79, 8.85], "Te84": [5.94, 4.83, 8.88], "Te87": [3.62, 4.16, 5.95], "Te95": [2.21, 5.7, 8.92], "Te102": [5.51, 5.05, 2.5], "Cl103": [4.92, 2.73, 4.15]}}]}